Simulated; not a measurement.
{"material": "Hf₅Si₃ on ZnO(10-10)", "family": "contacts to zinc oxide and gallium oxide", "design": {"semiconductor": "ZnO", "face": "(10-10)", "contact": "Hf5Si3"}, "name": "Hf₅Si₃ on ZnO(10-10)", "semiconductor": "ZnO", "semiconductor_face": "(10-10)", "contact": "Hf5Si3", "contact_structure": "Mn₅Si₃ type", "contact_space_group": "P6_3/mcm", "spin": "none, so any magnetic order is left out", "terminating_element": null, "segregated_element": null, "method": "Periodic cells of alternating semiconductor and contact, each with two interfaces and its own orientation of the contact, which takes the strain. The learned potential PET-MAD chose each cell's endings and arrangement. Our DFT code then relaxed all but the semiconductor's middle in r²SCAN (PAW, 480 eV). A barrier joins r²SCAN's Fermi level to the bulk's HSE06 band edges through the electrostatic potential in that middle, with spin–orbit coupling in the valence edge. It and the interface energy are means of the cell's two interfaces. The interface energy is against the bulk semiconductor and the strained contact, whose strain energy is the learned potential's, at the chemical potentials given, which are in the middle of any range that is left free, and against the pure element for any added atoms. That with no reservoir has each cell at the potentials that favour it least, of those that the two crystals allow. A relaxation has settled once its forces are under 0.12 eV/Å and the next step promises under 0.03 eV, or once they are under 0.35 eV/Å and two steps have gained under 0.03 eV.", "check_against_measurements": {"summary": "This method failed its comparison with measurements on such contacts. Against published electron barriers of 28 contacts on ZnO and β-Ga₂O₃, it was 0.57 eV off (root mean square), and 0.28 eV too low on average. The difference between two contacts was 0.75 eV off, which is worse than the 0.25 eV of predicting none, as it makes barriers vary with the metal far more than measured ones do. Compounds and interface energies are unchecked. That comparison came before the search was made to favour stoichiometric faces, and a rerun of most of its cases was still worse than predicting none. The calculated gaps of ZnO and β-Ga₂O₃ are only 2.50 and 4.19 eV, against a measured 3.35 (as quoted in Allen's thesis, University of Canterbury, 2008) and 4.88 (as quoted by Mock et al., Physical Review B 96, 245205, 2017), so hole barriers are probably too low. So these values are this method's, and aren't known to be a real contact's.", "properties": {}}, "notes": ["every interface is clean and at 0 K; the search lets the outer 3 to 4 Å of each crystal mix, which for a reactive metal can take up most or all of the contact, as that may be only 11 Å thick", "the search is short and can miss the lowest arrangement, and the barriers have no image lowering or band bending", "the k-mesh is shifted to leave out the zone's centre, so states at a band's very edge aren't sampled; a negative barrier means that the Fermi level lies in the band, and its size is rough", "VASP supplied the band edges' small steps from the k-mesh to the true extrema, and the spin–orbit shift", "in choosing the cells, any more or less O than a stoichiometric face has was priced at whichever end of the semiconductor's range of chemical potentials favours it least"], "caution": "Some of these results are doubtful; see the notes after them.", "electron_barrier_eV": -0.39, "hole_barrier_eV": 2.89, "hse06_band_gap_eV": 2.5, "interface_energy_J_per_m2": -0.94, "interface_energy_with_no_reservoir_J_per_m2": 0.05, "values_are": "means over the cells", "cells_without_a_result": 0, "barrier_standard_error_eV": 0.27, "barrier_standard_error_is": "from the 0.27 eV by which such a contact's cells usually scatter", "chemical_potentials_against_the_elements_eV": {"Zn": -1.64, "O": -1.64, "Hf": -0.63, "Si": -1.05}, "cells": [{"contact_face": "(11-20)", "contact_strains_percent": [-4.7, -4.9], "area_angstrom2": 67.7, "formula": "Hf33O62Si18Zn58", "electron_barrier_eV": -0.39, "hole_barrier_eV": 2.89, "interface_energy_J_per_m2": -0.94, "k_mesh": [6, 2, 1], "largest_force_eV_per_angstrom": 0.111, "relaxation_settled": true, "thickest_mixed_layer_angstrom": 2.1, "contact_atoms": 51, "contact_atoms_over_3.6_angstrom_from_the_semiconductors": 26, "structure_from_the_learned_potential": {"lattice_angstrom": [[0.0, 5.226, 0.0], [-12.955, 0.0, 0.0], [2.846, 0.054, 34.422]], "species": ["Hf", "Hf", "Si", "Si", "Hf", "Si", "Hf", "Zn", "Hf", "Hf", "Hf", "Hf", "Zn", "O", "O", "Hf", "Zn", "Zn", "O", "O", "O", "O", "Zn", "O", "O", "Zn", "Zn", "O", "Zn", "O", "Zn", "O", "Zn", "O", "O", "Zn", "Zn", "Zn", "O", "Zn", "O", "Zn", "O", "Zn", "O", "Zn", "O", "Zn", "O", "Zn", "O", "Zn", "O", "Zn", "O", "Zn", "O", "Zn", "O", "Zn", "O", "Zn", "O", "Zn", "O", "Zn", "O", "Zn", "O", "Zn", "O", "Zn", "O", "Zn", "O", "Zn", "O", "Zn", "O", "Zn", "O", "Zn", "O", "Zn", "O", "Zn", "O", "Zn", "O", "Zn", "O", "Zn", "O", "Zn", "O", "Zn", "O", "Zn", "O", "Zn", "O", "Zn", "Zn", "Zn", "Zn", "O", "O", "O", "O", "Zn", "Zn", "O", "Zn", "Zn", "O", "O", "O", "O", "Zn", "O", "O", "Zn", "O", "Zn", "Hf", "O", "O", "Zn", "Zn", "O", "Hf", "Zn", "O", "O", "Hf", "Si", "Hf", "Hf", "Si", "Si", "Hf", "Si", "Si", "Hf", "Si", "Hf", "Hf", "Hf", "Hf", "Hf", "Si", "Hf", "Hf", "Si", "Si", "Hf", "Hf", "Si", "Si", "Hf", "Hf", "Si", "Hf", "Hf", "Hf", "Hf", "Si", "Hf", "Hf", "Si", "Si"], "cartesian_positions_angstrom": [[-6.413, 0.544, -13.142], [-12.888, 2.973, -12.776], [-9.035, 0.694, -12.741], [-3.792, 0.526, -12.669], [-4.807, 3.101, -12.041], [-12.961, 0.406, -12.065], [-8.024, 3.297, -12.012], [-2.117, 4.043, -11.383], [-10.788, 4.61, -11.167], [-2.005, 1.412, -10.609], [-5.03, 0.517, -10.28], [-8.282, 0.798, -10.212], [-6.442, 3.131, -9.602], [-10.285, 1.053, -9.568], [-11.166, 3.835, -9.422], [-12.063, 2.083, -9.413], [-3.81, 3.223, -9.421], [-9.061, 3.33, -9.315], [-3.405, 0.839, -9.173], [-0.703, 0.915, -9.13], [-6.623, 0.684, -9.087], [-12.877, 3.071, -7.622], [-0.13, 5.031, -7.508], [-3.229, 3.302, -7.538], [-6.445, 3.257, -7.517], [-3.241, 0.039, -7.346], [-9.802, 5.178, -7.329], [-9.613, 3.235, -7.395], [-6.504, 5.185, -7.23], [-11.456, 0.602, -6.622], [-1.604, 2.555, -6.633], [-8.182, 0.63, -6.506], [-4.83, 2.635, -6.554], [-1.608, 0.585, -6.486], [-4.87, 0.662, -6.475], [-7.994, 2.593, -6.505], [-11.278, 2.595, -6.508], [-4.851, -0.007, -4.606], [-4.857, 3.248, -4.692], [-1.622, -0.037, -4.617], [-1.61, 3.209, -4.752], [-11.352, 0.016, -4.652], [-11.331, 3.257, -4.701], [-8.1, -0.011, -4.605], [-8.089, 3.247, -4.668], [-6.478, 2.62, -3.74], [-6.478, 0.64, -3.74], [-3.239, 2.62, -3.74], [-3.239, 0.64, -3.74], [0.0, 2.62, -3.74], [0.0, 0.64, -3.74], [-9.716, 2.62, -3.74], [-9.716, 0.64, -3.74], [-3.239, 0.008, -1.87], [-3.239, 3.253, -1.87], [0.0, 0.008, -1.87], [0.0, 3.253, -1.87], [-9.716, 0.008, -1.87], [-9.716, 3.253, -1.87], [-6.478, 0.008, -1.87], [-6.478, 3.253, -1.87], [-4.858, 2.62, -0.935], [-4.858, 0.64, -0.935], [-1.619, 2.62, -0.935], [-1.619, 0.64, -0.935], [-11.336, 2.62, -0.935], [-11.336, 0.64, -0.935], [-8.097, 2.62, -0.935], [-8.097, 0.64, -0.935], [-1.619, 0.008, 0.935], [-1.619, 3.253, 0.935], [-11.336, 0.008, 0.935], [-11.336, 3.253, 0.935], [-8.097, 0.008, 0.935], [-8.097, 3.253, 0.935], [-4.858, 0.008, 0.935], [-4.858, 3.253, 0.935], [-3.239, 2.62, 1.87], [-3.239, 0.64, 1.87], [0.0, 2.62, 1.87], [0.0, 0.64, 1.87], [-9.716, 2.62, 1.87], [-9.716, 0.64, 1.87], [-6.478, 2.62, 1.87], [-6.478, 0.64, 1.87], [0.0, 0.008, 3.74], [0.0, 3.253, 3.74], [-9.716, 0.008, 3.74], [-9.716, 3.253, 3.74], [-6.478, 0.008, 3.74], [-6.478, 3.253, 3.74], [-3.239, 0.008, 3.74], [-3.239, 3.253, 3.74], [-1.61, 2.613, 4.619], [-1.622, 0.639, 4.684], [-11.337, 2.623, 4.657], [-11.337, 0.641, 4.693], [-8.104, 2.61, 4.647], [-8.087, 0.624, 4.731], [-4.856, 2.594, 4.602], [-4.87, 0.619, 4.701], [-4.865, 5.15, 6.507], [-1.571, 5.225, 6.52], [-8.166, 5.192, 6.565], [-11.356, 5.244, 6.544], [-1.585, 3.254, 6.498], [-4.844, 3.183, 6.5], [-11.339, 3.263, 6.542], [-8.081, 3.211, 6.564], [-3.193, 2.561, 7.324], [-6.462, 2.516, 7.365], [-3.257, 0.593, 7.434], [-12.948, 2.637, 7.437], [-9.729, 2.617, 7.472], [-9.744, 0.638, 7.521], [-0.012, 0.657, 7.545], [-6.473, 0.507, 7.646], [-6.138, 3.2, 9.176], [-3.128, 5.159, 9.23], [-2.99, 3.192, 9.224], [-9.901, 3.347, 9.294], [-10.091, 0.115, 9.418], [-0.096, 3.367, 9.357], [-12.722, 0.168, 9.456], [-6.477, 5.113, 9.615], [-8.179, 0.887, 10.105], [-1.665, 0.734, 10.255], [-11.425, 2.419, 10.25], [-4.689, 2.571, 10.249], [-4.721, 0.553, 10.342], [-1.54, 2.641, 10.602], [-8.73, 2.745, 10.703], [-7.16, 4.185, 11.404], [-9.952, 4.649, 11.686], [-11.592, 0.535, 12.262], [-3.676, 3.234, 12.249], [-8.318, 0.558, 12.297], [-3.64, 0.616, 12.516], [-12.679, 3.18, 12.744], [-7.314, 3.19, 12.871], [-10.025, 3.185, 13.26], [-1.169, 0.556, 13.654], [-5.93, 0.55, 13.781], [-2.015, 3.158, 14.287], [-10.038, 0.609, 14.431], [-5.044, 3.158, 14.493], [-12.267, 4.48, 15.174], [-7.81, 1.868, 15.295], [-7.824, 4.487, 15.219], [-12.281, 1.867, 15.209], [-10.052, 3.181, 16.09], [-2.044, 0.553, 16.235], [-5.123, 0.571, 16.339], [-1.022, 3.174, 16.859], [-6.131, 3.209, 16.931], [-10.057, 0.566, 17.18], [-3.568, 3.184, 17.411], [-7.499, 0.564, 17.686], [-12.625, 0.535, 17.635], [-11.601, 3.144, 18.296], [-8.504, 3.18, 18.32], [-3.564, 0.557, 18.471], [-5.783, 4.516, 19.355], [-1.385, 1.852, 19.302], [-1.353, 4.46, 19.329], [-5.765, 1.905, 19.308], [-3.573, 3.206, 20.254], [-8.554, 0.55, 20.177], [-11.614, 0.48, 20.171], [-7.54, 3.158, 20.935], [-12.545, 3.03, 20.87]]}, "structure_relaxed_in_r2scan": {"lattice_angstrom": [[0.0, 5.226, 0.0], [-12.955, 0.0, 0.0], [2.839, 0.081, 34.47]], "species": ["Hf", "Hf", "Si", "Si", "Hf", "Si", "Hf", "Zn", "Hf", "Hf", "Hf", "Hf", "Zn", "O", "O", "Hf", "Zn", "Zn", "O", "O", "O", "O", "Zn", "O", "O", "Zn", "Zn", "O", "Zn", "O", "Zn", "O", "Zn", "O", "O", "Zn", "Zn", "Zn", "O", "Zn", "O", "Zn", "O", "Zn", "O", "Zn", "O", "Zn", "O", "Zn", "O", "Zn", "O", "Zn", "O", "Zn", "O", "Zn", "O", "Zn", "O", "Zn", "O", "Zn", "O", "Zn", "O", "Zn", "O", "Zn", "O", "Zn", "O", "Zn", "O", "Zn", "O", "Zn", "O", "Zn", "O", "Zn", "O", "Zn", "O", "Zn", "O", "Zn", "O", "Zn", "O", "Zn", "O", "Zn", "O", "Zn", "O", "Zn", "O", "Zn", "O", "Zn", "Zn", "Zn", "Zn", "O", "O", "O", "O", "Zn", "Zn", "O", "Zn", "Zn", "O", "O", "O", "O", "Zn", "O", "O", "Zn", "O", "Zn", "Hf", "O", "O", "Zn", "Zn", "O", "Hf", "Zn", "O", "O", "Hf", "Si", "Hf", "Hf", "Si", "Si", "Hf", "Si", "Si", "Hf", "Si", "Hf", "Hf", "Hf", "Hf", "Hf", "Si", "Hf", "Hf", "Si", "Si", "Hf", "Hf", "Si", "Si", "Hf", "Hf", "Si", "Hf", "Hf", "Hf", "Hf", "Si", "Hf", "Hf", "Si", "Si"], "cartesian_positions_angstrom": [[-6.43, 0.518, -13.192], [-12.891, 2.942, -12.754], [-9.05, 0.692, -12.755], [-3.813, 0.559, -12.676], [-4.81, 3.133, -12.037], [-12.933, 0.388, -12.067], [-8.001, 3.255, -12.028], [-2.116, 4.056, -11.446], [-10.761, 4.548, -11.2], [-2.013, 1.378, -10.597], [-5.066, 0.562, -10.289], [-8.32, 0.814, -10.214], [-6.417, 3.158, -9.562], [-10.261, 0.989, -9.547], [-11.129, 3.766, -9.443], [-12.072, 2.05, -9.479], [-3.753, 3.255, -9.466], [-9.07, 3.336, -9.316], [-3.442, 0.776, -9.172], [-0.73, 0.916, -9.09], [-6.649, 0.728, -9.07], [-12.88, 3.086, -7.652], [-0.138, 5.038, -7.523], [-3.225, 3.299, -7.559], [-6.438, 3.281, -7.514], [-3.234, 0.037, -7.348], [-9.81, 5.204, -7.351], [-9.589, 3.263, -7.392], [-6.499, 5.209, -7.233], [-11.461, 0.615, -6.627], [-1.585, 2.548, -6.658], [-8.184, 0.645, -6.513], [-4.816, 2.643, -6.566], [-1.613, 0.584, -6.47], [-4.865, 0.673, -6.471], [-7.986, 2.607, -6.498], [-11.289, 2.618, -6.537], [-4.85, -0.006, -4.612], [-4.856, 3.249, -4.694], [-1.62, -0.044, -4.618], [-1.611, 3.204, -4.756], [-11.354, 0.02, -4.672], [-11.331, 3.258, -4.706], [-8.102, -0.004, -4.618], [-8.086, 3.254, -4.657], [-6.478, 2.62, -3.74], [-6.478, 0.64, -3.74], [-3.239, 2.62, -3.74], [-3.239, 0.64, -3.74], [0.0, 2.62, -3.74], [0.0, 0.64, -3.74], [-9.716, 2.62, -3.74], [-9.716, 0.64, -3.74], [-3.239, 0.008, -1.87], [-3.239, 3.253, -1.87], [0.0, 0.008, -1.87], [0.0, 3.253, -1.87], [-9.716, 0.008, -1.87], [-9.716, 3.253, -1.87], [-6.478, 0.008, -1.87], [-6.478, 3.253, -1.87], [-4.858, 2.62, -0.935], [-4.858, 0.64, -0.935], [-1.619, 2.62, -0.935], [-1.619, 0.64, -0.935], [-11.336, 2.62, -0.935], [-11.336, 0.64, -0.935], [-8.097, 2.62, -0.935], [-8.097, 0.64, -0.935], [-1.619, 0.008, 0.935], [-1.619, 3.253, 0.935], [-11.336, 0.008, 0.935], [-11.336, 3.253, 0.935], [-8.097, 0.008, 0.935], [-8.097, 3.253, 0.935], [-4.858, 0.008, 0.935], [-4.858, 3.253, 0.935], [-3.239, 2.62, 1.87], [-3.239, 0.64, 1.87], [0.0, 2.62, 1.87], [0.0, 0.64, 1.87], [-9.716, 2.62, 1.87], [-9.716, 0.64, 1.87], [-6.478, 2.62, 1.87], [-6.478, 0.64, 1.87], [0.0, 0.008, 3.74], [0.0, 3.253, 3.74], [-9.716, 0.008, 3.74], [-9.716, 3.253, 3.74], [-6.478, 0.008, 3.74], [-6.478, 3.253, 3.74], [-3.239, 0.008, 3.74], [-3.239, 3.253, 3.74], [-1.611, 2.608, 4.623], [-1.622, 0.635, 4.678], [-11.338, 2.621, 4.659], [-11.335, 0.642, 4.683], [-8.102, 2.61, 4.658], [-8.088, 0.622, 4.736], [-4.856, 2.59, 4.609], [-4.87, 0.614, 4.703], [-4.863, 5.139, 6.518], [-1.57, 5.219, 6.527], [-8.154, 5.192, 6.583], [-11.347, 5.246, 6.545], [-1.582, 3.25, 6.487], [-4.843, 3.174, 6.498], [-11.338, 3.266, 6.529], [-8.066, 3.21, 6.569], [-3.188, 2.553, 7.332], [-6.454, 2.502, 7.391], [-3.254, 0.587, 7.434], [-12.945, 2.638, 7.447], [-9.727, 2.623, 7.469], [-9.737, 0.651, 7.515], [-0.004, 0.658, 7.521], [-6.465, 0.496, 7.661], [-6.088, 3.2, 9.184], [-3.095, 5.145, 9.237], [-2.964, 3.192, 9.196], [-9.9, 3.389, 9.26], [-10.09, 0.132, 9.429], [-0.083, 3.358, 9.318], [-12.678, 0.161, 9.438], [-6.458, 5.09, 9.632], [-8.17, 0.878, 10.097], [-1.605, 0.741, 10.197], [-11.426, 2.529, 10.346], [-4.637, 2.562, 10.289], [-4.708, 0.54, 10.32], [-1.519, 2.644, 10.585], [-8.816, 2.721, 10.702], [-7.212, 4.155, 11.397], [-9.973, 4.677, 11.726], [-11.649, 0.539, 12.285], [-3.589, 3.237, 12.245], [-8.341, 0.565, 12.29], [-3.674, 0.614, 12.52], [-12.707, 3.151, 12.748], [-7.329, 3.194, 12.858], [-10.057, 3.194, 13.27], [-1.216, 0.559, 13.69], [-5.939, 0.577, 13.818], [-2.036, 3.178, 14.353], [-10.044, 0.615, 14.476], [-5.058, 3.19, 14.463], [-12.272, 4.487, 15.179], [-7.806, 1.882, 15.312], [-7.836, 4.501, 15.205], [-12.302, 1.869, 15.211], [-10.059, 3.179, 16.12], [-2.049, 0.569, 16.258], [-5.139, 0.588, 16.343], [-1.019, 3.191, 16.897], [-6.128, 3.233, 16.946], [-10.065, 0.57, 17.215], [-3.57, 3.184, 17.427], [-7.506, 0.562, 17.709], [-12.628, 0.53, 17.668], [-11.606, 3.151, 18.327], [-8.499, 3.182, 18.334], [-3.57, 0.552, 18.47], [-5.799, 4.52, 19.394], [-1.392, 1.86, 19.321], [-1.359, 4.47, 19.377], [-5.769, 1.906, 19.331], [-3.581, 3.206, 20.282], [-8.568, 0.534, 20.193], [-11.63, 0.488, 20.237], [-7.564, 3.131, 20.961], [-12.549, 3.035, 20.875]]}}], "notes_on_the_results": {"notes": ["in cell 1 one or more of the contact's atoms have at least four O neighbours, as in their oxide, which the mixed layer's thickness can miss; the barrier is that of this reacted interface", "at electron barriers under 0.37 eV the Fermi level is inside r²SCAN's own conduction band, whose electrons may hold the barrier up", "in its cell the two crystals have mixed, so the interface isn't abrupt: the barrier there is that of the mixed layer found, and not of the contact's own crystal and face, and the interface energy includes the heat of that reaction, as far as this thin cell and short search let it go", "the search could add or remove atoms at the chemical potentials given, as if from a reservoir, and the interface energy includes what that gained; had the two crystals been their only source, with pure elements left over, the same cells would give 0.05 J/m², or less if those elements reacted in turn"]}, "run_times": ["structure search with the learned potential PET-MAD (171 atoms): 797 s on 16 vCPUs (AMD EPYC).", "r²SCAN relaxation in our DFT code (171 atoms): 410 s on 16 vCPUs (AMD EPYC).", "r²SCAN single point in our DFT code (171 atoms): 1,184 s on 16 vCPUs (AMD EPYC)."]}